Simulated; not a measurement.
{"formula": "KPbCoCl5", "space_group": "C2/c", "property": "magnetic ordering temperature, exchange couplings and magnons", "method": {"name": "r²SCAN+U+rVV10 (U = 2.3 eV on Co) fit to collinear orders' energies, with a classical Monte Carlo", "program": "The DFT code and UppASD 6.0.2", "known_error": "On oxides and fluorides with a U it was mostly too low, and came within a quarter of the measured ordering temperature for 7 of 9 in our first test but only 1 of 11 in a second, where it gave 0.1 to 2 times the measured one, and it was far too high for a ferromagnetic iodide."}, "notes": ["These values belong to the calculated collinear order, which may well not be the real one, and another order would have others.", "The couplings are from the energies of collinear orders, with the relaxed crystal held. 15 runs were made, in cells of up to 32 atoms. The k-meshes have 12 to 27 points.", "The model leaves out anisotropy, which can hold a collinear order against a small gain.", "The Curie–Weiss temperature is much rougher than an ordering temperature, and can have the wrong sign where couplings compete.", "A coupling's neighbours are the number of such pairs that an atom of its first site has, on average.", "With the same couplings, quantum spins S would have mean-field and Curie–Weiss temperatures (S + 1)/S times as large as these classical ones.", "With a U the couplings and magnons may still be too strong. Classical spins order too low, which can hide that in the temperature.", "The values leave out spin–orbit coupling.", "The remaining notes are on the crystal's structure and ground state.", "In our tests on five chlorides and bromides, the gap in r²SCAN with a U was up to 1.5 eV too narrow.", "With spin–orbit coupling a gap in r²SCAN+U+rVV10 is usually too narrow, so it needn't be nearer the real one than the gap without.", "r²SCAN+U+rVV10 can choose the wrong magnetic order, or give one to a crystal that really has none."], "caution": "Some of these results are doubtful; see the notes after them.", "structure": {"cell": {"a": 8.876, "b": 12.108, "c": 9.693, "beta": 112.74}, "sites": [["K", "4e", 0, 0.3602, 0.25], ["Pb", "4a", 0, 0, 0], ["Co", "4e", 0, 0.684, 0.25], ["Cl", "4e", 0, 0.1113, 0.25], ["Cl", "8f", 0.1351, 0.2093, 0.6421], ["Cl", "8f", 0.1639, 0.4272, 0.9408]], "relaxed_in": "r²SCAN+U+rVV10 (U = 2.3 eV on Co)", "starting_structure": "a calculated one from the Alexandria database"}, "values": {"neel_temperature_K": null, "mean_field_temperature_K": null, "curie_weiss_temperature_K": -2.7, "model_keeps_the_order": false, "magnon_bandwidth_meV": null, "mean_spins_with_what_they_induce_μB": {"Co": 3.0}, "chief_couplings": [{"pair": "Co–Co", "distance_Å": 5.4, "neighbours": 2, "spins": "opposed", "J_meV": -0.09}, {"pair": "Co–Co", "distance_Å": 6.58, "neighbours": 2, "spins": "opposed", "J_meV": 0.01}, {"pair": "Co–Co", "distance_Å": 7.51, "neighbours": 4, "spins": "parallel", "J_meV": -0.03}, {"pair": "Co–Co", "distance_Å": 7.9, "neighbours": 2, "spins": "opposed", "J_meV": 0.0}, {"pair": "Co–Co", "distance_Å": 8.88, "neighbours": 2, "spins": "parallel", "J_meV": 0.0}, {"pair": "Co–Co", "distance_Å": 9.06, "neighbours": 2, "spins": "opposed", "J_meV": -0.2}]}, "ground_state": {"method": "r²SCAN+U+rVV10", "program": "dft", "energy_above_hull_meV_per_atom": 69, "magnetic_order": "antiferromagnetic"}, "notes_on_the_results": {"notes": ["They are fitted to E = −Σ J e·e over pairs of unit vectors, so a positive J favours parallel spins. There are 6 couplings, out to 9.1 Å, which take in those of longer bonds. The fit misses the energies by 0.00 meV per spin, where those energies span 0.56 meV per spin.", "All of one atom's couplings add up to: Co +0.44 meV. In such a sum each counts as positive where it favours this order. In the model, parallel spins lie 0.56 meV per spin above this order, with the structure held.", "Cooled in UppASD, the model ends in a spiral or canted state, 0.01 meV per spin below this order. That gain is 6.5% of the cooled state's energy. In that state the Co–Co pairs at 5.40 Å that are opposed in this order have a mean cosine of −0.54, and the Co–Co pairs at 7.51 Å that are parallel in this order have a mean cosine of +0.22.", "In a classical Monte Carlo (UppASD) the cooled state orders at 0.64 K, against 1.8 K in mean field. Since that state isn't the collinear order that was calculated, neither of its temperatures is given as a value. The order's stiffness depends on distant couplings, which stand in for all longer ones, so the Monte Carlo's figure is rough."]}, "run_times": {"this_property": ["r²SCAN+U+rVV10 single point, 15 runs (spin-polarised): from 10 s (16 atoms, 3×3×3 k-mesh) to 41 s (32 atoms, 12 k-points) on 16 vCPUs (Intel Xeon), summing to 5.7 min.", "UppASD, classical Heisenberg Monte Carlo temperature scan with the model's ground state (2 spins and 14 couplings per cell, supercells of some thousands of spins): 44 s on 16 vCPUs (Intel Xeon).", "Together these used 1.7 vCPU-hours."]}}